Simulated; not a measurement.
{"formula": "La2SiO4Se", "space_group": "Pbcm", "property": "pair of antisites", "of": {"defect": "La and Si on each other's sites", "charge": 0}, "method": {"name": "r²SCAN supercell, relaxed in a fixed cell", "program": "dft", "known_error": "It wasn't checked against measurement; in our tests larger cells changed it by up to 0.52 eV, and may change it by more where the two atoms aren't neighbours or leave their sites."}, "notes": ["Only the neutral defect was calculated, though in a crystal with a gap a charged one may cost less.", "An element's sites are numbered in the order in which the structure lists them.", "The remaining notes are on the crystal's structure and ground state.", "The gap in r²SCAN is typically 20 to 30% too narrow, by our tests."], "values": {"energy_to_exchange_two_nearby_atoms_eV": null}, "structure": {"cell": {"a": 6.303, "b": 7.346, "c": 11.221}, "sites": [["La", "4c", 0.1067, 0.25, 0], ["La", "4d", 0.3754, 0.5381, 0.25], ["Si", "4c", 0.6114, 0.25, 0], ["O", "8e", 0.2341, 0.5789, 0.0325], ["O", "8e", 0.4529, 0.2313, 0.6154], ["Se", "4d", 0.0803, 0.8989, 0.25]], "relaxed_in": "r²SCAN", "starting_structure": "a calculated one from the Materials Project"}, "ground_state": {"method": "r²SCAN", "program": "dft", "energy_above_hull_meV_per_atom": 0, "magnetic_order": "none"}, "notes_on_the_results": {"notes": ["Its energy isn't settled. Of the 84 atoms over 5.1 Å away, it moves 1 by more than the 0.5 Å that is allowed. The largest such move is Se's 0.51 Å, so the supercell may be too small for it, or the crystal unstable. In a supercell of 128 atoms that repeats every 13.4 Å, the calculation gave 6.99 eV for the exchange of La2–Si (3.21 Å). A lone swap's energy in this crystal may be very different, so nothing here counts as a value. A learned potential (PET-OMat) gave DFT its first guess."]}, "run_times": {"this_property": ["The learned potential PET-OMat, relaxations of a supercell with an antisite pair (128 atoms, 3 defect positions): 3.3 min on 16 vCPUs (AMD EPYC).", "r²SCAN relaxation in a fixed cell, 3 runs (128 atoms, 4 k-points): from 44 s (7 steps) to 5.0 min (14 steps) on 16 vCPUs, summing to 8.0 min.", "r²SCAN single point, 5 runs (128 atoms): from 37 s (2×2×2 k-mesh) to 2.1 min (4 k-points, spin-polarised) on 16 vCPUs, summing to 6.4 min.", "r²SCAN single point, 2 runs (32 atoms): 49 s (32 k-points) and 63 s (16 k-points) on 4 vCPUs.", "Together these used 4.9 vCPU-hours.", "Its runs, timed or not, include those on the perfect crystal."]}}